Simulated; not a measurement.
{"formula": "CeHf3O8", "space_group": "P1", "property": "a calculation that gave no result", "of": {"calculation": "a core-hole calculation", "settings": {"element": "Ce", "functional": "hse06"}}, "method": {"name": "a core-hole calculation in HSE06, for the crystal as relaxed in r²SCAN", "program": "dft"}, "notes": ["The remaining notes are on the crystal's structure and ground state.", "The gap in r²SCAN is typically 20 to 30% too narrow, by our tests.", "With spin–orbit coupling a gap in r²SCAN is usually too narrow, so it needn't be nearer the real one than the gap without."], "structure": {"cell": {"a": 5.154, "b": 5.175, "c": 5.311, "alpha": 91.42, "beta": 90.39, "gamma": 91.58}, "sites": [["Ce", "1a", 0, 0, 0], ["Hf", "1a", 0.0246, 0.5139, 0.4563], ["Hf", "1a", 0.4815, 0.5132, 0.9538], ["Hf", "1a", 0.4838, 0.0194, 0.513], ["O", "1a", 0.2192, 0.2694, 0.705], ["O", "1a", 0.244, 0.7559, 0.74], ["O", "1a", 0.2951, 0.7592, 0.2535], ["O", "1a", 0.2996, 0.2706, 0.2233], ["O", "1a", 0.6626, 0.1782, 0.8456], ["O", "1a", 0.7218, 0.6904, 0.6495], ["O", "1a", 0.8116, 0.6293, 0.1434], ["O", "1a", 0.8166, 0.1615, 0.365]], "relaxed_in": "r²SCAN", "starting_structure": "an ordered model of a disordered alloy, made by putting other elements into a structure from the Materials Project or the Crystallography Open Database and relaxing it with the learned potential PET-OMat"}, "ground_state": {"method": "r²SCAN", "program": "dft", "energy_above_hull_meV_per_atom": 56, "magnetic_order": "none"}, "notes_on_the_results": {"notes": ["The DFT code gave no binding energy, since with the hole the supercell's moments or occupations changed by more than it allows for a hole."]}, "run_times": {"this_calculation": ["HSE06 single point (12 atoms, 32 k-points): 62 s on 16 vCPUs (AMD EPYC).", "r²SCAN DFPT permittivity and Born charges with their ground state (12 atoms, 128 k-points, 128-point k-mesh for the field's response in a reduced basis): 2.4 min on 16 vCPUs (AMD EPYC).", "pydefect, image-charge correction: 2 s on 4 vCPUs (Intel Xeon).", "HSE06 ΔSCF core-level binding energy from a ground state and a spin-polarised core-hole run, with its final state rejected (48 atoms, 8 k-points): 4.4 h on 16 vCPUs (AMD EPYC).", "Together these used 72 vCPU-hours."]}}